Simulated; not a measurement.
{"material": "amorphous Al₀.₆Si₀.₄N₁.₁₃ on Si", "family": "amorphous insulators on silicon, germanium and other cubic channels", "design": {"channel": "Si", "host": "Al", "guest": "Si", "share": 0.4, "nitrogen": 1}, "what": "one periodic stack of amorphous Al₀.₆Si₀.₄N₁.₁₃ and Si(001), with two interfaces", "formula": "Al46N98Si119", "method": "A stack is periodic, with two abrupt interfaces on Si(001), and has no native oxide, interlayer, hydrogen or fixed charge. The insulator has just enough extra anions to take the electrons of the faces' cut bonds. The insulator was melted and quenched between the faces by the learned potential PET-MAD, with every mass set to 25 u, under restraints that keep the channel whole, its back bonds free of anions, the anions apart and the film unpolarised. Then r²SCAN relaxed it for up to about eight steps at one k-point, with the channel's inner planes held, and lined up the two sides by the potentials at their atoms. The insulator's edges are medians over 6 cells of the glass alone, which PET-MAD quenched and r²SCAN relaxed. They are from PBE0 with 1/ε∞ of exact exchange, in one snapshot of PET-MAD's zero-point and 300 K vibrations. The channel's edges are HSE06's at r²SCAN's lattice, with the valence edge raised as spin–orbit coupling raises r²SCAN's. The code is our DFT code, but for the channel's lattice and spin–orbit shift and the glass's ε∞, which are VASP's.", "check_against_measurements": {"summary": "This method failed its check, against internal photoemission from one group on 12 channels and photoemission from seven groups on silicon. Between channels, a change in the insulator's conduction edge over the channel's valence edge was 0.68 eV off (root mean square), where 0.5 was allowed and predicting no change gives 0.70. A change of insulator was 0.69 eV off for electrons, against 0.64, and 0.87 for holes, against 0.92. Without silica, both were about twice as far off as predicting no change. Against internal photoemission, the conduction edges of insulators other than silica lay 0.5 eV too low on silicon, on average, and 0.5 eV too high on germanium. Barriers for holes were 0.7 eV too high on average, and Al₂O₃'s and HfO₂'s on silicon 0.9 to 2.3 eV too high. Nine of the alloy channels weren't compared, SiGe among them. The channel's gap, which the barrier for electrons subtracts, is unchecked, as are the density, the permittivity and the bonds.", "properties": {}}, "caveats": ["The potential feels no long-range field, and it sets where the ions near the interface end up, and so the interface's dipole. Melting eight pairs again in r²SCAN moved their mean barriers by up to 0.7 eV, and the standard errors leave that out.", "A stack has a gap if r²SCAN gives it over 0.3 eV at its one k-point. The others are averaged in, and the mean is unsound if they are the majority.", "By our own rule, a cell is partly crystallised if its cations' strongest Bragg peak is over half a perfect crystal's. Glassy ones have 0.15 to 0.4 of it, and some lie between.", "The hybrid's gaps of these glasses can miss those of real films by about 2 eV either way. Silica's is 9.9 eV against a measured 8.9 (Afanas'ev and Stesmans, 2000)."], "why_null": "On silicon, melts by this potential put the conduction edges of Al₂O₃, AlN and ZrO₂ 0.9 to 1.7 eV below those from internal photoemission, so such melts' barriers are left null where the cations are mostly Al or mostly Zr.", "against_photoemission": "This very pair wasn't compared. In the check's AlN on Si, the insulator's conduction edge over the channel's valence edge is 1.70 eV below one group's measured value, and the barrier for holes is 0.53 eV below what follows from that group's gap of the insulator. This design may miss by another amount.", "this_stack": {"electron_barrier_ev": null, "hole_barrier_ev": null, "r2scan_gap_at_one_k_point_ev": 0.194}, "mean_of_all_stacks": {"electron_barrier_ev": null, "hole_barrier_ev": null, "percent_with_a_gap": 30.0}, "partly_crystallised": false, "strongest_bragg_peak_of_the_cations": 0.175, "mean_atom_of_the_channel_faces": {"bonds_to_insulator_anions": 1.938, "bonds_to_insulator_cations": 0.438, "bonds_along_the_face": 0.0, "share_with_under_four_bonds": 0.0}, "largest_force_left_ev_angstrom": 0.118, "quench_ps": 13.8, "structure_from_learned_potential": {"lattice_angstrom": [[10.88, 0.0, 0.0], [0.0, 10.88, 0.0], [0.0, 0.0, 32.367]], "sites_fractional": [["Si", 0.009, 0.0285, 0.4198], ["Si", 0.2431, 0.2245, 0.4246], ["Si", 0.9654, 0.4686, 0.4179], ["Si", 0.26, 0.7727, 0.4174], ["Si", 0.4695, 0.9849, 0.4246], ["Si", 0.7497, 0.2642, 0.4195], ["Si", 0.5087, 0.5591, 0.4218], ["Si", 0.7521, 0.7282, 0.416], ["Si", 0.1312, 0.3715, 0.3822], ["Si", 0.3753, 0.1232, 0.3777], ["Si", 0.1139, 0.88, 0.3778], ["Si", 0.3693, 0.6377, 0.3743], ["Si", 0.6077, 0.3854, 0.3815], ["Si", 0.8685, 0.1338, 0.3766], ["Si", 0.6288, 0.8816, 0.3821], ["Si", 0.8766, 0.6148, 0.3719], ["Si", 0.0047, 0.2531, 0.3368], ["Si", 0.2476, 0.9994, 0.3364], ["Si", 0.0009, 0.7491, 0.3351], ["Si", 0.2474, 0.4993, 0.3373], ["Si", 0.4995, 0.2512, 0.3372], ["Si", 0.7483, 0.0019, 0.3367], ["Si", 0.5062, 0.758, 0.3366], ["Si", 0.7406, 0.4934, 0.3354], ["Si", 0.125, 0.125, 0.2941], ["Si", 0.375, 0.375, 0.2941], ["Si", 0.125, 0.625, 0.2941], ["Si", 0.375, 0.875, 0.2941], ["Si", 0.625, 0.125, 0.2941], ["Si", 0.875, 0.375, 0.2941], ["Si", 0.625, 0.625, 0.2941], ["Si", 0.875, 0.875, 0.2941], ["Si", 0.0, 0.0, 0.2521], ["Si", 0.25, 0.25, 0.2521], ["Si", 0.0, 0.5, 0.2521], ["Si", 0.25, 0.75, 0.2521], ["Si", 0.5, 0.0, 0.2521], ["Si", 0.75, 0.25, 0.2521], ["Si", 0.5, 0.5, 0.2521], ["Si", 0.75, 0.75, 0.2521], ["Si", 0.125, 0.375, 0.2101], ["Si", 0.375, 0.125, 0.2101], ["Si", 0.125, 0.875, 0.2101], ["Si", 0.375, 0.625, 0.2101], ["Si", 0.625, 0.375, 0.2101], ["Si", 0.875, 0.125, 0.2101], ["Si", 0.625, 0.875, 0.2101], ["Si", 0.875, 0.625, 0.2101], ["Si", 0.0, 0.25, 0.1681], ["Si", 0.25, 0.0, 0.1681], ["Si", 0.0, 0.75, 0.1681], ["Si", 0.25, 0.5, 0.1681], ["Si", 0.5, 0.25, 0.1681], ["Si", 0.75, 0.0, 0.1681], ["Si", 0.5, 0.75, 0.1681], ["Si", 0.75, 0.5, 0.1681], ["Si", 0.125, 0.125, 0.126], ["Si", 0.375, 0.375, 0.126], ["Si", 0.125, 0.625, 0.126], ["Si", 0.375, 0.875, 0.126], ["Si", 0.625, 0.125, 0.126], ["Si", 0.875, 0.375, 0.126], ["Si", 0.625, 0.625, 0.126], ["Si", 0.875, 0.875, 0.126], ["Si", 0.0068, 0.0002, 0.0809], ["Si", 0.2525, 0.2503, 0.0795], ["Si", 0.008, 0.4972, 0.0833], ["Si", 0.2599, 0.7461, 0.0811], ["Si", 0.4963, 0.0006, 0.0795], ["Si", 0.7495, 0.2477, 0.085], ["Si", 0.5008, 0.5022, 0.0865], ["Si", 0.7579, 0.7416, 0.0861], ["Si", 0.1287, 0.3805, 0.0364], ["Si", 0.3799, 0.1379, 0.0311], ["Si", 0.1431, 0.875, 0.0374], ["Si", 0.3959, 0.6217, 0.0389], ["Si", 0.6263, 0.3808, 0.0467], ["Si", 0.8743, 0.1318, 0.041], ["Si", 0.6315, 0.8578, 0.045], ["Si", 0.886, 0.6239, 0.0426], ["Si", 0.9778, 0.2757, 0.9951], ["Si", 0.2622, 0.0037, 0.9842], ["Si", 0.983, 0.773, 0.9995], ["Si", 0.2731, 0.4975, 0.9947], ["Si", 0.4904, 0.3093, 0.9939], ["Si", 0.7621, 0.9746, 0.0059], ["Si", 0.5689, 0.7069, 0.9949], ["Si", 0.7673, 0.4866, 0.0042], ["N", 0.9875, 0.5308, 0.4661], ["N", 0.3202, 0.5744, 0.6072], ["N", 0.7827, 0.955, 0.8234], ["N", 0.9115, 0.1772, 0.5892], ["N", 0.0933, 0.3431, 0.5962], ["Al", 0.9838, 0.9238, 0.9427], ["N", 0.8893, 0.8982, 0.9892], ["N", 0.88, 0.3629, 0.5317], ["N", 0.3324, 0.2428, 0.5541], ["Al", 0.5992, 0.0487, 0.8348], ["N", 0.2179, 0.996, 0.514], ["Al", 0.7524, 0.5763, 0.6393], ["N", 0.4502, 0.5381, 0.904], ["N", 0.217, 0.3478, 0.8995], ["Al", 0.815, 0.8319, 0.6501], ["N", 0.9151, 0.7174, 0.682], ["N", 0.8625, 0.383, 0.9782], ["N", 0.5219, 0.741, 0.5901], ["Al", 0.0591, 0.494, 0.7848], ["Al", 0.5224, 0.5873, 0.8537], ["Al", 0.5945, 0.9533, 0.5087], ["Si", 0.007, 0.6752, 0.8484], ["N", 0.2888, 0.9828, 0.7061], ["N", 0.9485, 0.3754, 0.8852], ["Al", 0.9363, 0.3209, 0.6282], ["Al", 0.0543, 0.4117, 0.7089], ["N", 0.9375, 0.4959, 0.7441], ["Al", 0.5654, 0.4847, 0.5044], ["Si", 0.5971, 0.0781, 0.6252], ["Si", 0.5704, 0.4923, 0.6885], ["Al", 0.2088, 0.5985, 0.5628], ["N", 0.1483, 0.0037, 0.9409], ["Al", 0.6027, 0.5049, 0.9355], ["N", 0.2313, 0.4824, 0.5195], ["Al", 0.0217, 0.6903, 0.4764], ["Si", 0.959, 0.2703, 0.8412], ["Si", 0.834, 0.8996, 0.7739], ["N", 0.2757, 0.1262, 0.7848], ["N", 0.6223, 0.4874, 0.8032], ["N", 0.0885, 0.3635, 0.8246], ["N", 0.6666, 0.8138, 0.6767], ["N", 0.3784, 0.3702, 0.8076], ["Al", 0.0552, 0.6588, 0.658], ["Si", 0.4028, 0.816, 0.5643], ["Al", 0.0036, 0.8673, 0.7], ["Al", 0.3785, 0.6823, 0.9298], ["N", 0.2607, 0.7816, 0.9036], ["N", 0.6935, 0.4415, 0.8899], ["N", 0.7029, 0.291, 0.7453], ["N", 0.2935, 0.3027, 0.64], ["N", 0.4689, 0.2879, 0.8889], ["Al", 0.6825, 0.8153, 0.5777], ["N", 0.0993, 0.2382, 0.5189], ["Si", 0.2607, 0.7095, 0.7962], ["N", 0.8498, 0.9513, 0.9035], ["N", 0.6843, 0.1487, 0.6702], ["Al", 0.9936, 0.0375, 0.6153], ["N", 0.8486, 0.7629, 0.458], ["Al", 0.2302, 0.3013, 0.792], ["N", 0.0862, 0.6626, 0.5997], ["Si", 0.9176, 0.9801, 0.8559], ["N", 0.5932, 0.2162, 0.8199], ["N", 0.9906, 0.1225, 0.8547], ["Al", 0.462, 0.4954, 0.7818], ["Al", 0.8376, 0.9269, 0.4938], ["Si", 0.308, 0.0027, 0.8213], ["N", 0.4448, 0.9274, 0.5309], ["N", 0.1454, 0.8049, 0.6726], ["N", 0.3074, 0.2486, 0.4728], ["Si", 0.9949, 0.281, 0.5542], ["N", 0.2446, 0.8656, 0.8016], ["N", 0.2446, 0.6009, 0.9562], ["N", 0.6578, 0.0031, 0.9645], ["N", 0.7403, 0.5425, 0.5074], ["N", 0.6063, 0.9738, 0.89], ["N", 0.5408, 0.4752, 0.5642], ["N", 0.7319, 0.0613, 0.5129], ["N", 0.3647, 0.385, 0.9704], ["Al", 0.1697, 0.9547, 0.5685], ["Si", 0.8691, 0.4463, 0.4873], ["N", 0.1809, 0.4106, 0.7491], ["N", 0.624, 0.7278, 0.8431], ["Al", 0.8227, 0.3887, 0.7194], ["N", 0.7423, 0.971, 0.7381], ["N", 0.7754, 0.7436, 0.7623], ["N", 0.3631, 0.8745, 0.4401], ["N", 0.7886, 0.4215, 0.6136], ["Si", 0.2666, 0.8265, 0.7054], ["Si", 0.6015, 0.2284, 0.7114], ["N", 0.0064, 0.2058, 0.9478], ["Si", 0.6649, 0.835, 0.7288], ["N", 0.1287, 0.1228, 0.432], ["N", 0.09, 0.5901, 0.8848], ["Al", 0.2157, 0.4463, 0.6305], ["Al", 0.2597, 0.7321, 0.6317], ["N", 0.5674, 0.5812, 0.6439], ["Al", 0.304, 0.997, 0.6412], ["N", 0.7059, 0.8183, 0.5209], ["Al", 0.2621, 0.5305, 0.7194], ["N", 0.9679, 0.9965, 0.4697], ["Si", 0.2378, 0.3201, 0.5143], ["N", 0.8688, 0.5935, 0.8393], ["N", 0.0072, 0.9055, 0.579], ["Al", 0.4373, 0.6944, 0.7264], ["Si", 0.465, 0.2841, 0.8375], ["Si", 0.3619, 0.3904, 0.916], ["N", 0.515, 0.0632, 0.4692], ["N", 0.2701, 0.6988, 0.7411], ["N", 0.7274, 0.5232, 0.6976], ["Si", 0.1023, 0.4308, 0.8787], ["N", 0.1468, 0.5231, 0.6753], ["N", 0.6014, 0.3175, 0.5108], ["Si", 0.2646, 0.9388, 0.9087], ["Al", 0.0981, 0.0925, 0.4884], ["Al", 0.1247, 0.1532, 0.9076], ["N", 0.5583, 0.3413, 0.6728], ["N", 0.1053, 0.6569, 0.8032], ["N", 0.4477, 0.0807, 0.6366], ["Si", 0.7951, 0.695, 0.5049], ["Si", 0.5293, 0.93, 0.9409], ["N", 0.9832, 0.9044, 0.7559], ["N", 0.5937, 0.3406, 0.9554], ["N", 0.9364, 0.3116, 0.6841], ["Si", 0.2244, 0.2296, 0.5996], ["N", 0.1987, 0.6996, 0.4616], ["Al", 0.0789, 0.8482, 0.7975], ["Si", 0.3027, 0.5977, 0.4912], ["Al", 0.7349, 0.4219, 0.5554], ["N", 0.5167, 0.7728, 0.9485], ["N", 0.2534, 0.0413, 0.869], ["Al", 0.7145, 0.853, 0.8685], ["N", 0.4641, 0.9686, 0.8153], ["Si", 0.9657, 0.7523, 0.5774], ["N", 0.6343, 0.6405, 0.4284], ["N", 0.3841, 0.7594, 0.6742], ["N", 0.9165, 0.975, 0.6639], ["N", 0.3132, 0.7156, 0.5314], ["N", 0.6233, 0.2076, 0.5908], ["Si", 0.1473, 0.6834, 0.9256], ["Al", 0.7298, 0.6384, 0.8078], ["Al", 0.5349, 0.7556, 0.6496], ["N", 0.8256, 0.3372, 0.8214], ["Al", 0.7577, 0.1074, 0.5677], ["N", 0.8518, 0.3721, 0.4393], ["Si", 0.349, 0.0842, 0.741], ["N", 0.439, 0.5463, 0.4702], ["Al", 0.4186, 0.2301, 0.6649], ["Al", 0.3624, 0.1026, 0.5076], ["N", 0.9932, 0.8377, 0.8464], ["Si", 0.8253, 0.453, 0.8609], ["Al", 0.8726, 0.293, 0.9293], ["N", 0.1716, 0.0822, 0.6107], ["Al", 0.5048, 0.3001, 0.5583], ["N", 0.6684, 0.5916, 0.9775], ["Si", 0.4814, 0.5769, 0.5986], ["Al", 0.3066, 0.8599, 0.4945], ["N", 0.2937, 0.8669, 0.599], ["Si", 0.6868, 0.3288, 0.7973], ["N", 0.0287, 0.7576, 0.9481], ["N", 0.7432, 0.1948, 0.9056], ["Si", 0.7253, 0.0461, 0.9189], ["N", 0.3792, 0.9808, 0.9457], ["N", 0.5337, 0.7988, 0.7517], ["N", 0.6916, 0.9728, 0.601], ["N", 0.4486, 0.5235, 0.7233], ["Al", 0.6463, 0.1814, 0.4803], ["Al", 0.4998, 0.8042, 0.8072], ["N", 0.9423, 0.71, 0.5271], ["Al", 0.8048, 0.059, 0.6952], ["Si", 0.6255, 0.2977, 0.9071], ["Al", 0.8455, 0.6302, 0.725], ["Al", 0.6809, 0.3014, 0.6346], ["N", 0.4544, 0.1798, 0.7205], ["N", 0.403, 0.6456, 0.8105], ["N", 0.8123, 0.7241, 0.6035]]}, "structure_after_r2scan": {"lattice_angstrom": [[10.88, 0.0, 0.0], [0.0, 10.88, 0.0], [0.0, 0.0, 32.367]], "sites_fractional": [["Si", 0.0049, 0.0256, 0.4216], ["Si", 0.2396, 0.2191, 0.4269], ["Si", 0.9632, 0.4672, 0.4199], ["Si", 0.2572, 0.7707, 0.4186], ["Si", 0.4654, 0.9819, 0.4264], ["Si", 0.7473, 0.261, 0.4216], ["Si", 0.5052, 0.555, 0.4236], ["Si", 0.7471, 0.7228, 0.4181], ["Si", 0.129, 0.3698, 0.3837], ["Si", 0.3731, 0.1212, 0.3787], ["Si", 0.1111, 0.8775, 0.3788], ["Si", 0.3667, 0.6346, 0.3754], ["Si", 0.6087, 0.3817, 0.3819], ["Si", 0.8658, 0.1323, 0.3777], ["Si", 0.6254, 0.8802, 0.3835], ["Si", 0.8756, 0.6133, 0.3732], ["Si", 0.0026, 0.2509, 0.3378], ["Si", 0.2459, 0.9977, 0.3372], ["Si", 0.999, 0.7473, 0.3355], ["Si", 0.2455, 0.4969, 0.3377], ["Si", 0.4981, 0.2499, 0.3376], ["Si", 0.7467, 0.9998, 0.3374], ["Si", 0.504, 0.756, 0.3376], ["Si", 0.7397, 0.4925, 0.3363], ["Si", 0.125, 0.125, 0.2941], ["Si", 0.375, 0.375, 0.2941], ["Si", 0.125, 0.625, 0.2941], ["Si", 0.375, 0.875, 0.2941], ["Si", 0.625, 0.125, 0.2941], ["Si", 0.875, 0.375, 0.2941], ["Si", 0.625, 0.625, 0.2941], ["Si", 0.875, 0.875, 0.2941], ["Si", 0.0, 0.0, 0.2521], ["Si", 0.25, 0.25, 0.2521], ["Si", 0.0, 0.5, 0.2521], ["Si", 0.25, 0.75, 0.2521], ["Si", 0.5, 0.0, 0.2521], ["Si", 0.75, 0.25, 0.2521], ["Si", 0.5, 0.5, 0.2521], ["Si", 0.75, 0.75, 0.2521], ["Si", 0.125, 0.375, 0.2101], ["Si", 0.375, 0.125, 0.2101], ["Si", 0.125, 0.875, 0.2101], ["Si", 0.375, 0.625, 0.2101], ["Si", 0.625, 0.375, 0.2101], ["Si", 0.875, 0.125, 0.2101], ["Si", 0.625, 0.875, 0.2101], ["Si", 0.875, 0.625, 0.2101], ["Si", 0.0, 0.25, 0.1681], ["Si", 0.25, 0.0, 0.1681], ["Si", 0.0, 0.75, 0.1681], ["Si", 0.25, 0.5, 0.1681], ["Si", 0.5, 0.25, 0.1681], ["Si", 0.75, 0.0, 0.1681], ["Si", 0.5, 0.75, 0.1681], ["Si", 0.75, 0.5, 0.1681], ["Si", 0.125, 0.125, 0.126], ["Si", 0.375, 0.375, 0.126], ["Si", 0.125, 0.625, 0.126], ["Si", 0.375, 0.875, 0.126], ["Si", 0.625, 0.125, 0.126], ["Si", 0.875, 0.375, 0.126], ["Si", 0.625, 0.625, 0.126], ["Si", 0.875, 0.875, 0.126], ["Si", 0.0054, 0.9997, 0.0815], ["Si", 0.2515, 0.2505, 0.0803], ["Si", 0.0072, 0.4961, 0.0843], ["Si", 0.2593, 0.7464, 0.0818], ["Si", 0.4943, 0.0003, 0.0804], ["Si", 0.7496, 0.2468, 0.0856], ["Si", 0.5009, 0.5019, 0.0869], ["Si", 0.7572, 0.7414, 0.087], ["Si", 0.1253, 0.3785, 0.0375], ["Si", 0.3767, 0.1362, 0.0318], ["Si", 0.1392, 0.872, 0.0383], ["Si", 0.3928, 0.6205, 0.0397], ["Si", 0.6241, 0.3777, 0.0477], ["Si", 0.8711, 0.1286, 0.0415], ["Si", 0.6267, 0.8561, 0.0467], ["Si", 0.8831, 0.6209, 0.0441], ["Si", 0.9741, 0.2717, 0.9972], ["Si", 0.2546, 0.9997, 0.9869], ["Si", 0.9794, 0.7694, 0.0023], ["Si", 0.2682, 0.4953, 0.9972], ["Si", 0.4855, 0.3067, 0.9962], ["Si", 0.7576, 0.972, 0.0081], ["Si", 0.5644, 0.7051, 0.9974], ["Si", 0.7637, 0.4848, 0.0066], ["N", 0.9841, 0.5295, 0.4685], ["N", 0.3109, 0.5696, 0.6094], ["N", 0.7736, 0.9508, 0.8251], ["N", 0.9026, 0.1717, 0.5911], ["N", 0.084, 0.3377, 0.5987], ["Al", 0.9752, 0.9149, 0.9444], ["N", 0.8843, 0.8939, 0.9916], ["N", 0.8767, 0.3585, 0.5332], ["N", 0.3243, 0.2409, 0.5578], ["Al", 0.5909, 0.0466, 0.8361], ["N", 0.2094, 0.9881, 0.5165], ["Al", 0.7395, 0.5663, 0.6384], ["N", 0.4457, 0.5391, 0.9073], ["N", 0.2143, 0.3551, 0.9008], ["Al", 0.8079, 0.8227, 0.6521], ["N", 0.9092, 0.7153, 0.6852], ["N", 0.859, 0.3799, 0.9808], ["N", 0.5126, 0.7365, 0.5918], ["Al", 0.0513, 0.4903, 0.7861], ["Al", 0.5067, 0.592, 0.8566], ["Al", 0.5861, 0.9481, 0.5099], ["Si", 0.998, 0.6721, 0.8501], ["N", 0.2827, 0.9763, 0.7088], ["N", 0.9429, 0.3731, 0.8869], ["Al", 0.9267, 0.3156, 0.6293], ["Al", 0.0461, 0.4092, 0.7102], ["N", 0.9283, 0.4922, 0.7462], ["Al", 0.5612, 0.4808, 0.5056], ["Si", 0.5853, 0.0731, 0.6263], ["Si", 0.5619, 0.4877, 0.6897], ["Al", 0.2013, 0.5918, 0.5641], ["N", 0.1392, 0.9957, 0.9432], ["Al", 0.599, 0.5035, 0.9377], ["N", 0.2263, 0.4764, 0.5214], ["Al", 0.0139, 0.6904, 0.4773], ["Si", 0.9517, 0.2682, 0.8435], ["Si", 0.824, 0.8943, 0.7755], ["N", 0.2663, 0.1231, 0.7868], ["N", 0.6152, 0.4835, 0.805], ["N", 0.0813, 0.3601, 0.8261], ["N", 0.6574, 0.8094, 0.6786], ["N", 0.3709, 0.3672, 0.8097], ["Al", 0.0467, 0.6556, 0.6601], ["Si", 0.394, 0.8127, 0.5655], ["Al", 0.9953, 0.8634, 0.702], ["Al", 0.3723, 0.6821, 0.9338], ["N", 0.2552, 0.7786, 0.9064], ["N", 0.6906, 0.4375, 0.893], ["N", 0.6945, 0.2875, 0.7469], ["N", 0.2803, 0.2981, 0.6437], ["N", 0.4632, 0.2882, 0.8914], ["Al", 0.6742, 0.8105, 0.5792], ["N", 0.0953, 0.2296, 0.5224], ["Si", 0.2516, 0.7065, 0.7975], ["N", 0.8406, 0.9462, 0.9051], ["N", 0.6728, 0.144, 0.6718], ["Al", 0.984, 0.0328, 0.6172], ["N", 0.8429, 0.76, 0.4606], ["Al", 0.2232, 0.2985, 0.7935], ["N", 0.0803, 0.6582, 0.6021], ["Si", 0.908, 0.9759, 0.8574], ["N", 0.5864, 0.2142, 0.8223], ["N", 0.9821, 0.1188, 0.8574], ["Al", 0.4547, 0.4915, 0.7841], ["Al", 0.8284, 0.9228, 0.4933], ["Si", 0.2978, 0.0001, 0.8233], ["N", 0.437, 0.9247, 0.5331], ["N", 0.1374, 0.801, 0.6748], ["N", 0.3027, 0.2391, 0.476], ["Si", 0.9881, 0.2749, 0.5557], ["N", 0.235, 0.8617, 0.8042], ["N", 0.2385, 0.5986, 0.9585], ["N", 0.6528, 0.0011, 0.9663], ["N", 0.7358, 0.5378, 0.5104], ["N", 0.5979, 0.9738, 0.8917], ["N", 0.5309, 0.471, 0.5658], ["N", 0.724, 0.0551, 0.5145], ["N", 0.3598, 0.383, 0.9728], ["Al", 0.1609, 0.9497, 0.5704], ["Si", 0.8658, 0.4442, 0.489], ["N", 0.173, 0.4082, 0.7509], ["N", 0.6133, 0.7264, 0.8451], ["Al", 0.8144, 0.3851, 0.7204], ["N", 0.7302, 0.966, 0.7405], ["N", 0.7642, 0.7386, 0.7642], ["N", 0.3582, 0.8727, 0.4423], ["N", 0.7772, 0.4122, 0.6145], ["Si", 0.2594, 0.8211, 0.7065], ["Si", 0.5926, 0.2247, 0.7129], ["N", 0.0022, 0.2044, 0.9492], ["Si", 0.6543, 0.8293, 0.7306], ["N", 0.1238, 0.1195, 0.4347], ["N", 0.0813, 0.5887, 0.8863], ["Al", 0.2045, 0.4424, 0.6322], ["Al", 0.2492, 0.7268, 0.6326], ["N", 0.5572, 0.5761, 0.6452], ["Al", 0.2945, 0.9925, 0.6421], ["N", 0.6984, 0.8134, 0.5228], ["Al", 0.2546, 0.5263, 0.7206], ["N", 0.9618, 0.9922, 0.4717], ["Si", 0.233, 0.3128, 0.5167], ["N", 0.859, 0.5919, 0.8418], ["N", 0.0003, 0.8986, 0.5828], ["Al", 0.4296, 0.6897, 0.7271], ["Si", 0.4583, 0.283, 0.84], ["Si", 0.3572, 0.3922, 0.9185], ["N", 0.5087, 0.0602, 0.4717], ["N", 0.2635, 0.695, 0.7429], ["N", 0.7189, 0.5194, 0.6985], ["Si", 0.0968, 0.4302, 0.88], ["N", 0.1383, 0.5209, 0.6774], ["N", 0.602, 0.314, 0.5143], ["Si", 0.2579, 0.9354, 0.911], ["Al", 0.0921, 0.0866, 0.4903], ["Al", 0.1108, 0.1394, 0.9089], ["N", 0.5481, 0.3367, 0.6746], ["N", 0.097, 0.6534, 0.8049], ["N", 0.4374, 0.0763, 0.6395], ["Si", 0.7887, 0.6904, 0.5069], ["Si", 0.5231, 0.9292, 0.9432], ["N", 0.9732, 0.8991, 0.7581], ["N", 0.5881, 0.3399, 0.9575], ["N", 0.929, 0.312, 0.6852], ["Si", 0.2153, 0.2258, 0.6018], ["N", 0.1946, 0.7024, 0.4648], ["Al", 0.0697, 0.8437, 0.7993], ["Si", 0.2973, 0.5927, 0.4928], ["Al", 0.7277, 0.4108, 0.5552], ["N", 0.5109, 0.7727, 0.9512], ["N", 0.244, 0.0382, 0.8713], ["Al", 0.704, 0.8509, 0.8707], ["N", 0.4545, 0.9666, 0.8167], ["Si", 0.9586, 0.7465, 0.5791], ["N", 0.6329, 0.6321, 0.4323], ["N", 0.376, 0.7535, 0.6757], ["N", 0.9062, 0.9686, 0.6659], ["N", 0.3069, 0.7092, 0.5342], ["N", 0.6115, 0.2006, 0.5925], ["Si", 0.1413, 0.6798, 0.9276], ["Al", 0.7188, 0.6338, 0.81], ["Al", 0.5262, 0.7503, 0.6508], ["N", 0.8179, 0.3341, 0.8235], ["Al", 0.7478, 0.1013, 0.5688], ["N", 0.8486, 0.3713, 0.4411], ["Si", 0.3426, 0.078, 0.7435], ["N", 0.4341, 0.5429, 0.4725], ["Al", 0.4075, 0.2251, 0.6672], ["Al", 0.3572, 0.0897, 0.5083], ["N", 0.9852, 0.8344, 0.8483], ["Si", 0.8182, 0.4501, 0.863], ["Al", 0.8675, 0.2918, 0.9318], ["N", 0.1619, 0.0779, 0.613], ["Al", 0.4958, 0.2967, 0.5596], ["N", 0.6643, 0.5904, 0.9798], ["Si", 0.4708, 0.5726, 0.5994], ["Al", 0.2904, 0.849, 0.4949], ["N", 0.2861, 0.8632, 0.601], ["Si", 0.6792, 0.3261, 0.7989], ["N", 0.0224, 0.7512, 0.9505], ["N", 0.7382, 0.1931, 0.9082], ["Si", 0.7182, 0.0442, 0.9205], ["N", 0.3718, 0.9784, 0.9481], ["N", 0.5227, 0.7945, 0.7535], ["N", 0.6806, 0.9675, 0.6031], ["N", 0.4418, 0.5195, 0.7254], ["Al", 0.641, 0.1776, 0.4814], ["Al", 0.4898, 0.8018, 0.8085], ["N", 0.9359, 0.7049, 0.5294], ["Al", 0.7868, 0.0453, 0.6953], ["Si", 0.6203, 0.296, 0.9095], ["Al", 0.8361, 0.6257, 0.7263], ["Al", 0.6695, 0.2942, 0.6356], ["N", 0.4468, 0.1747, 0.7229], ["N", 0.3929, 0.6425, 0.813], ["N", 0.8033, 0.7163, 0.606]]}, "definitions": "The barrier for holes is the channel's valence edge less the insulator's, and that for electrons is the insulator's conduction edge less the channel's. By our own rule, the glass's valence edge passes over one filled level for every 20 anions, which in oxides usually puts it 0.2 to 0.7 eV under the highest, and with nitrogen can put it further. Its conduction edge passes over up to as many empty levels that are spread over fewer than ten atoms.", "run_times": ["r²SCAN and HSE06 on the channel's crystal in our DFT code (8 atoms): 26 s on 16 vCPUs (Intel Xeon).", "melt, quench and vibrations of the glass with PET-MAD, 6 runs (143 atoms): 4,135 to 4,321 s each on 4 vCPUs (AMD EPYC).", "r²SCAN relaxation of the glass in our DFT code, 6 runs (143 atoms): 68 to 460 s each on 16 vCPUs (AMD EPYC).", "levels of the glass in our DFT code, once with HSE06 and twice with dielectric-dependent PBE0, 6 runs (143 atoms): 167 to 442 s each on 16 vCPUs (AMD EPYC, Intel Xeon).", "melt and quench of the insulator on the channel with PET-MAD, 10 runs (263 atoms): 543 to 1,493 s each on 16 vCPUs (AMD EPYC, Intel Xeon).", "r²SCAN relaxation of the stack in our DFT code, 10 runs (263 atoms): 95 to 494 s each on 16 vCPUs (AMD EPYC, Intel Xeon)."]}